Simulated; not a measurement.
{"formula": "Ti2O", "space_group": "P-3m1", "property": "phonon-limited electrical resistivity", "method": {"name": "Harmonic phonons and their coupling to the electrons by linear response in r²SCAN, without spin–orbit coupling, and then the Boltzmann equation, whose result our own script scales to the converged plasma energy", "program": "dft", "known_error": "In our tests it gave 0.35 to 1.6 times the measured resistivities of 37 compounds, and typically 0.85 times."}, "notes": ["The mesh of phonons stands for a supercell 12 Å wide. The electrons' smearing of 0.4 eV, with which the phonons were calculated, can hide a weak charge-density wave. For the sums over the Fermi surface, the phonons and their coupling were interpolated onto a much denser mesh.", "The resistivity that is given without an axis is the inverse of the conductivity's mean over directions, the mean free path is a mean too, and the plasma energy a root mean square.", "In our tests on 20 superconductors, λ in r²SCAN was typically 1.5 times the value inferred from experiment.", "The remaining notes are on the crystal's structure and ground state.", "A real form can lie above another if it is made at high pressure or temperature. DFT can also misrank two forms, as r²SCAN puts rutile above anatase, and hcp Co above bcc."], "caution": "Some of these results are doubtful; see the notes after them.", "values": {"resistivity_300K_microohm_cm": 19, "resistivity_by_axis_300K_microohm_cm": {"a": 28, "c": 12}, "resistivity_rise_300K_percent_per_K": 0.44, "resistivity_77K_microohm_cm": 1.1, "resistivity_of_8nm_wire_along_best_of_three_axes_300K_microohm_cm": 23, "current_weighted_mean_free_path_300K_nm": 8.4, "drude_lifetime_300K_fs": 17, "electronic_thermal_conductivity_by_wiedemann_franz_300K_W_per_m_K": 38, "plasma_energy_eV": 3.8, "plasma_energy_by_axis_eV": {"a": 3.2, "c": 4.8}, "root_mean_square_fermi_speed_1e6_m_per_s": 0.47, "states_of_both_spins_at_fermi_level_per_eV_per_atom": 0.31, "electron_phonon_coupling_lambda": 0.24, "transport_electron_phonon_coupling": 0.28, "phonon_energy_below_which_half_of_the_transport_coupling_lies_meV": 34, "phonon_energy_below_which_half_of_the_resistivity_at_77K_lies_meV": 27}, "structure": {"cell": {"a": 2.952, "c": 4.813}, "sites": [["Ti", "2d", "1/3", "2/3", 0.2688], ["O", "1a", 0, 0, 0]], "relaxed_in": "r²SCAN", "starting_structure": "a calculated one from the Materials Project"}, "ground_state": {"method": "r²SCAN", "program": "dft", "energy_above_hull_meV_per_atom": 6, "magnetic_order": "none"}, "notes_on_the_results": {"notes": ["In μΩ cm, the resistivity is 1207 times the transport coupling, λ_tr, over the square of the plasma energy in eV, times 0.85 for how fully 300 K excites the phonons, and times 0.97 for the rest: the current favours the states that scatter least, and the bands change within kT of the Fermi level. The rise with temperature and the value at 77 K are by Ziman's formula, which at 77 K lay 10 to 80% above the full Boltzmann equation in our tests.", "The wire is a square one along c, the best of three directions at right angles, whose walls scatter every electron diffusely. Wires in other directions may differ: in our two tests on cubic metals, they gave up to 7% more in NiAl, and about twice as much in ReO₃.", "The mean free path isn't scaled to the converged plasma energy, and its convergence with the mesh for the Fermi surface wasn't checked. With an eighth of the points on the mesh for the Fermi surface, the resistivity comes out within 1%, and the wire's differs by 1%. The full mesh's density of states is within 3% of the converged one. The phonons' own mesh wasn't refined. At q = (0, 0, 0.5) and q = (0.5, 0, 0.5) in the reciprocal axes of the cell that is given, where a distortion would double the primitive cell, the phonons are merely interpolated, so an instability there could be missed.", "The remaining notes are on the crystal's structure and ground state.", "The crystal lies 6 meV per atom above another structure of this formula, one built by analogy with a form of Ti₆O₂N, in space group Pnnm."]}, "run_times": {"this_property": ["r²SCAN single point (3 atoms, 320 k-points): 5 s on 4 vCPUs (AMD EPYC).", "r²SCAN relaxation (3 atoms, 1,352 k-points, 4 steps): 8 s on 4 vCPUs (AMD EPYC).", "r²SCAN relaxation (3 atoms, 6,776 k-points, 4 steps): 10 s on 16 vCPUs (AMD EPYC).", "r²SCAN DFPT electron–phonon coupling with its ground state, Boltzmann resistivity and Eliashberg equations (3 atoms, 1,296 k-points, 48-point q-mesh, 24,576-point fine k- and q-mesh): 28 min on 16 vCPUs (AMD EPYC).", "Together these used 7.5 vCPU-hours."]}}